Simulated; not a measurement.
{"formula": "AgMg2GaSe4", "space_group": "I-42m", "property": "Seebeck coefficient against doping and temperature", "of": {"carriers": "electrons"}, "method": {"name": "Boltzmann equation at a constant relaxation time, on r²SCAN's bands with spin–orbit coupling and without rVV10", "program": "The DFT code and BoltzTraP2 26.3.1"}, "notes": ["BoltzTraP2 interpolated the bands from 134 k-points that symmetry leaves distinct, and misses further points near the edges by about 2 meV.", "Each mass is that of one parabolic band with as many electrons and the same conductivity or Seebeck coefficient.", "The values without an axis are for grains of all orientations side by side.", "While one sign of carrier conducts, the coefficient depends on how the relaxation time changes with energy, and not on its length. The second set of values has scattering in proportion to the density of states, which in doped crystals missed measurements by more, nearly always falling short, and sometimes had the wrong sign.", "The highest power factor is sought among the dopings of 10¹⁷ to 10²¹ per cm³ that give the coefficient the carriers' own sign, and leave the Fermi level within 0.5 eV of the gap.", "Doping only moves the Fermi level in the static crystal's bands, which is crude at 10²¹ per cm³. Phonon drag and polarons are left out, and whether the crystal can be so doped or so heated isn't calculated.", "The remaining notes are on the crystal's structure and ground state.", "r²SCAN+rVV10 puts Cu's and Ag's filled d levels too high, so such a compound's gap is typically 0.6 to 1.1 eV too narrow, and can close."], "caution": "Some of these results are doubtful; see the notes after them.", "structure": {"cell": {"a": 5.987, "c": 11.27}, "sites": [["Ag", "2a", 0, 0, 0], ["Mg", "4d", 0, 0.5, 0.25], ["Ga", "2b", 0, 0, 0.5], ["Se", "8i", 0.2324, 0.2324, 0.3769]], "relaxed_in": "r²SCAN+rVV10", "starting_structure": "a calculated one, made by putting other elements into a structure from the Materials Project or the Crystallography Open Database and relaxing it with the learned potential PET-OMat"}, "values": {"net_doping_per_cm3": [1e+18, 1e+19, 1e+20, 1e+21], "seebeck_coefficient_microvolt_per_K": {"300 K": [-274, -108, -28, null], "600 K": [-365, -180, -57, null], "900 K": [-421, -230, -86, null]}, "seebeck_coefficient_with_scattering_by_density_of_states_microvolt_per_K": {"300 K": [-224, -71, -9, null], "600 K": [-310, -130, -20, null], "900 K": [-362, -173, -32, null]}, "seebeck_coefficient_by_axis_microvolt_per_K": {"a": {"300 K": [-274, -108, -28, null], "600 K": [-365, -180, -57, null], "900 K": [-421, -230, -86, null]}, "c": {"300 K": [-274, -108, -28, null], "600 K": [-365, -180, -57, null], "900 K": [-421, -230, -85, null]}}, "conductivity_over_relaxation_time_1e18_per_ohm_m_s": {"300 K": [0.15, 1.4, 11, null], "600 K": [0.14, 1.4, 11, null], "900 K": [0.13, 1.3, 10, null]}, "conductivity_over_relaxation_time_by_axis_1e18_per_ohm_m_s": {"a": {"300 K": [0.15, 1.5, 11, null], "600 K": [0.14, 1.4, 11, null], "900 K": [0.13, 1.3, 10, null]}, "c": {"300 K": [0.14, 1.4, 10, null], "600 K": [0.13, 1.3, 10, null], "900 K": [0.13, 1.2, 9.8, null]}}, "fermi_level_above_the_conduction_band_bottom_eV": {"300 K": [-0.01, 0.08, 0.37, null], "600 K": [-0.09, 0.06, 0.36, null], "900 K": [-0.19, 0.01, 0.34, null]}, "conductivity_mass_in_electron_masses": {"300 K": [0.19, 0.2, 0.26, null], "600 K": [0.2, 0.21, 0.26, null], "900 K": [0.22, 0.22, 0.27, null]}, "seebeck_mass_in_electron_masses": {"300 K": [0.18, 0.18, 0.2, null], "600 K": [0.18, 0.19, 0.21, null], "900 K": [0.19, 0.19, 0.22, null]}, "highest_power_factor_over_relaxation_time_1e10_W_per_m_K2_s": {"300 K": 1.7, "600 K": 4.6, "900 K": 8.2}, "doping_at_that_power_factor_per_cm3": {"300 K": 7e+18, "600 K": 2e+19, "900 K": 4e+19}, "seebeck_coefficient_at_that_power_factor_microvolt_per_K": {"300 K": -133, "600 K": -138, "900 K": -135}, "gap_of_these_bands_eV": 1.98}, "ground_state": {"method": "r²SCAN+rVV10", "program": "dft", "energy_above_hull_meV_per_atom": 17, "magnetic_order": "none"}, "notes_on_the_results": {"notes": ["The bands have a gap of 1.98 eV, against a gap of 2.04 eV without spin–orbit coupling.", "Within 0.3 eV of their bottom, the conduction bands have minima at Γ (one valley).", "A null Seebeck coefficient at one doping is where the Fermi level would lie over 0.5 eV beyond the gap, which wasn't calculated."], "on_the_method": {"known_error": "In our only tests with gaps over 1 eV in r²SCAN, on three oxides and TiCoSb, whose gaps reach 2.2 eV, it fell short of all 14 measured coefficients, typically by a third."}}, "run_times": {"this_property": ["r²SCAN single point, 2 runs (8 atoms): 8 s (75 k-points) and 11 s (200 k-points) on 4 vCPUs.", "r²SCAN single point with band energies, 2 runs (8 atoms, 75 k-points): 9 s (bands at 3 k-points) and 18 s (bands at 49 k-points) on 4 vCPUs (AMD EPYC).", "r²SCAN+SOC single point with band energies, 3 runs (8 atoms, 75 k-points): from 15 s (bands at 28 k-points) to 33 s (bands at 104 k-points) on 16 vCPUs (AMD EPYC), summing to 66 s.", "r²SCAN+SOC single point with band energies (8 atoms, 75 k-points, bands at 3 k-points): 27 s on 4 vCPUs (AMD EPYC).", "BoltzTraP2, band interpolation and Boltzmann transport (8 atoms, 10 bands, 134 irreducible k-points): 9 s on 4 vCPUs (AMD EPYC).", "BoltzTraP2, band interpolation and search for valleys (8 atoms, 10 bands, 134 irreducible k-points): 8 s on 4 vCPUs (AMD EPYC).", "Together these used 24 vCPU-minutes."]}}